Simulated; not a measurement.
{"material": "amorphous Sb₂₅Si₂₀Te₅₅", "family": "chalcogenide glasses", "design": {"Ge": 0, "As": 0, "Sb": 25, "Si": 20, "Ga": 0, "chalcogens": {"Te": 100}}, "nominal_atomic_percent": {"Sb": 25, "Si": 20, "Te": 55.0}, "method": "One small cell of this glass, which a learned potential quenched from the melt. r²SCAN-D3 in the DFT code relaxed the atoms without spin, in a cell whose volume the potential had set, and HSE06 was run on the result. A gap lies between a cell's highest filled and lowest empty levels at Γ. The gap without tail states leaves about four orbitals per hundred atoms out of each band. The formation energy is from the elements' crystals, with no correction. The quench is many orders of magnitude faster than any real melt's, and the glass has no hydrogen or pores, so a deposited film may be denser or lighter. This composition may crystallise or unmix when it is really melted. In tests r²SCAN-D3 lowered the potential's resting cells by 20 to 75 meV/atom, so the potential's structures are approximate. No glass with Sb and without Ge was compared with measurements. In such selenides this potential has given Sb four Se at 2.72 Å, where measured Ge–Ga–Sb–Se glasses have three at 2.58 Å, so this network may be its artefact.", "check_against_measurements": "None of these values has been checked against measurements.", "atoms_in_the_cell": {"Sb": 20, "Si": 16, "Te": 44}, "shows_crystalline_order": false, "formation_energy_ev_per_atom": 0.023, "r2scan_gap_ev": 0.9, "r2scan_gap_without_tail_states_ev": 1.239, "hse06_gap_ev": 1.159, "hse06_gap_without_tail_states_ev": 1.568, "relaxation": {"converged": true, "steps": 37, "energy_change_ev": -2.486, "largest_force_left_ev_per_angstrom": 0.049}, "structure_from_the_learned_potential": {"cubic_cell_side_angstrom": 14.103, "positions_angstrom": {"Sb": [[2.954, 10.449, 9.961], [3.678, 0.656, 11.665], [12.569, 12.088, 3.623], [13.474, 0.029, 1.798], [11.814, 8.848, 5.778], [2.243, 2.75, 2.834], [14.078, 13.112, 5.894], [9.847, 8.412, 0.629], [13.247, 10.932, 12.889], [7.733, 0.588, 5.093], [7.005, 2.885, 12.364], [4.134, 12.126, 3.994], [0.041, 1.39, 9.882], [6.065, 6.268, 6.728], [0.744, 10.477, 2.881], [11.819, 3.287, 13.766], [12.291, 6.914, 12.207], [3.661, 4.198, 9.573], [4.987, 6.792, 10.362], [5.529, 12.727, 12.661]], "Si": [[2.964, 5.791, 1.221], [12.545, 3.426, 9.569], [5.267, 2.339, 10.443], [8.178, 8.828, 4.31], [7.844, 13.946, 9.473], [4.744, 13.811, 7.467], [9.552, 2.253, 2.342], [4.062, 5.926, 3.294], [4.015, 4.497, 13.663], [12.626, 5.835, 7.406], [7.798, 11.213, 1.485], [6.351, 8.145, 3.004], [7.301, 11.71, 9.127], [11.21, 12.405, 9.337], [2.493, 4.449, 11.88], [6.191, 1.243, 8.583]], "Te": [[6.561, 5.609, 2.885], [0.836, 2.588, 12.362], [13.118, 11.388, 7.974], [7.537, 8.679, 6.722], [1.675, 6.887, 11.984], [2.201, 12.711, 1.885], [6.053, 11.693, 6.917], [3.824, 7.593, 7.815], [10.153, 7.319, 4.01], [8.706, 11.252, 3.855], [1.89, 10.946, 5.518], [8.001, 14.018, 12.001], [7.064, 2.168, 2.83], [14.02, 5.531, 9.507], [1.908, 2.422, 7.992], [10.59, 3.47, 11.198], [5.789, 10.385, 10.731], [2.018, 11.386, 12.452], [3.109, 4.353, 4.993], [10.413, 1.38, 4.549], [9.448, 7.302, 12.196], [7.332, 5.835, 9.221], [9.497, 10.515, 9.456], [4.772, 2.112, 0.03], [6.427, 9.201, 0.714], [4.048, 8.383, 4.034], [9.815, 11.166, 14.035], [10.774, 7.413, 7.981], [0.707, 4.84, 1.628], [10.583, 0.794, 0.529], [6.161, 5.724, 13.085], [13.879, 6.938, 5.55], [6.292, 13.228, 1.389], [7.225, 2.738, 6.858], [3.939, 0.555, 5.215], [12.126, 13.292, 11.537], [12.716, 8.147, 0.672], [12.786, 9.267, 10.707], [13.876, 1.868, 3.901], [9.975, 4.583, 1.438], [11.736, 3.497, 7.174], [10.056, 0.288, 8.281], [2.853, 8.073, 0.156], [2.799, 13.149, 8.971]]}}, "structure_relaxed_by_dft": {"cubic_cell_side_angstrom": 14.103, "positions_angstrom": {"Sb": [[2.711, 10.494, 9.736], [4.183, 0.249, 11.591], [12.353, 11.946, 4.344], [13.452, 13.119, 2.01], [11.148, 8.984, 6.365], [2.452, 2.471, 2.825], [0.092, 13.191, 6.221], [9.782, 8.603, 0.688], [13.383, 10.854, 12.839], [8.222, 0.869, 5.213], [7.053, 3.336, 12.114], [4.119, 11.938, 4.04], [0.08, 1.304, 9.806], [5.748, 6.404, 6.736], [0.053, 10.211, 2.979], [11.798, 3.654, 13.456], [12.029, 6.929, 12.192], [3.605, 4.029, 9.604], [4.436, 7.029, 10.282], [6.462, 12.534, 11.918]], "Si": [[2.873, 5.608, 1.224], [12.773, 3.45, 9.437], [5.372, 2.276, 10.38], [7.958, 8.989, 4.352], [8.259, 0.204, 9.342], [5.057, 13.94, 7.465], [9.703, 2.376, 2.13], [4.022, 5.805, 3.266], [3.985, 4.502, 13.601], [12.648, 6.042, 7.54], [7.409, 11.306, 1.479], [6.315, 8.053, 2.979], [7.463, 12.154, 9.456], [11.298, 12.376, 9.424], [2.363, 4.305, 11.917], [6.472, 1.486, 8.472]], "Te": [[6.536, 5.54, 2.979], [0.842, 2.309, 12.368], [13.238, 11.298, 8.201], [7.501, 8.635, 6.791], [1.406, 6.743, 12.048], [2.093, 11.95, 1.955], [6.243, 11.737, 7.267], [3.364, 7.601, 7.595], [10.156, 7.849, 3.901], [7.837, 11.475, 3.958], [2.102, 11.207, 6.068], [8.454, 0.519, 11.866], [7.351, 1.676, 2.687], [0.169, 5.52, 9.405], [2.029, 2.356, 8.02], [10.651, 3.564, 10.827], [5.277, 9.709, 10.642], [2.049, 11.285, 12.417], [3.049, 4.276, 4.983], [10.768, 1.714, 4.308], [9.259, 7.477, 12.235], [6.88, 5.968, 9.321], [9.461, 10.646, 9.764], [5.179, 2.331, 14.061], [6.557, 9.027, 0.676], [3.932, 8.313, 3.844], [9.653, 11.485, 0.276], [10.474, 7.021, 8.27], [0.738, 4.365, 1.599], [11.035, 1.092, 0.399], [5.877, 5.985, 12.886], [13.652, 7.674, 5.94], [5.453, 12.809, 1.151], [7.407, 3.102, 6.793], [4.434, 0.478, 5.069], [12.155, 13.211, 11.65], [12.646, 8.114, 0.594], [12.903, 9.148, 10.658], [0.131, 1.309, 3.781], [9.621, 4.622, 0.954], [12.17, 3.621, 6.994], [10.477, 0.31, 8.122], [2.611, 7.905, 0.302], [3.081, 13.327, 9.081]]}}, "run_times": ["a learned potential's quench at 0.5 K/ps in LAMMPS, 4 melts to a run, 4 runs (400 atoms): 4,942 to 5,153 s each on 4 vCPUs (AMD EPYC).", "a learned potential's quench of 6 small cells in LAMMPS (80 atoms): 178 s on 4 vCPUs (AMD EPYC).", "r²SCAN-D3 relaxation, 6 runs (80 atoms): 146 to 1,017 s each on 16 vCPUs (Intel Xeon).", "r²SCAN-D3 single point, 6 runs (80 atoms): 12 to 20 s each on 16 vCPUs (Intel Xeon).", "HSE06 single point, 6 runs (80 atoms): 39 to 72 s each on 16 vCPUs (Intel Xeon)."]}